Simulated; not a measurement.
{"case": "As in place of Si at the interface of CoSi₂(001) on Si(001), with half a plane of Co", "method": "The results below are calculated by density functional theory, and not measured. Each follows the name of its functional. The learned potential PET-MAD relaxed 236 starting structures. From its lowest and displacements of the best, r²SCAN in our DFT code (PAW, 500 eV, Gaussian smearing of 0.1 eV) relaxed 23 to 0.02 eV/Å on a shifted 3×3 k-mesh, and gave the listed sites' values on 6×6. The slab has a dipole correction. Its two ends are held, at the distance that PET-MAD's relaxation or else the clean cell gave, unless r²SCAN's stress across it was over 0.3 GPa and so reset that. HSE06, also in our DFT code, ran on the whole cell at r²SCAN's structures. Its value is its difference from r²SCAN on 4×4, added to r²SCAN's. Taking that on 3×3 instead moves the energies and shifts that are given by up to 0.03 eV. For 4 of HSE06's sites our DFT code warned that a state with a gap or unpaired electrons might lie lower, which wasn't pursued. Band edges are the bulk crystal's in the same functional, placed in the cell by the potential at its atoms. For the lower density, only each region's lowest site, and any undistorted rival of a distorted one, were relaxed again by r²SCAN in a wider cell, with spin where they had it and values on 3×3. The meshes leave a change of under about 0.03 eV between the densities unresolved. A site has spin only where a moment is given. Nothing has spin–orbit coupling.", "check_against_measurements": "This method failed its check against measurements: r²SCAN missed 14 segregation and partition energies at silicides and germanides by 0.46 eV (root mean square), against 0.28 eV for guessing zero, though nearly all of those rest on one study each and about half weren't at equilibrium. Its shifts at the lowest site missed 22 measured changes in the effective barrier, mostly at unknown densities of dopant, by 0.26 eV, against 0.29 eV for guessing no change, and had the right sign for only 11 of the 15 that were 0.1 eV or more. No measurement tested the segregation energy from the semiconductor's interior, which site is lowest, the barriers themselves, or any value in HSE06 or at the lower density.", "numerical_checks": "In 24 cases at contacts, r²SCAN single points in VASP came within 0.08 eV of our DFT code's for one segregation energy each and any shift, and a finer k-mesh moved those by up to 0.04 eV. A longer search found no lower site for that energy but for a form of Se in Si that only a dense sheet can take. A slab thinner by a fifth moved four dopants' energies at one contact by up to 0.07 eV from the semiconductor's interior and 0.13 eV from the metal's.", "limits": "This is one ordered interface at 0 K, with one dopant atom in each cell. It has no steps, dislocations, vacancies, clusters or second phases, which can dominate a real sample, and nothing tests whether so much of the dopant would dissolve.", "interface": "Calculated figures here are r²SCAN's, unless another method is named. CoSi₂ (fluorite type, space group Fm-3m, with a = 5.32 Å before straining) is laid with its (001) face on Si(001), and its [1 0 0] direction along the semiconductor's [1 0 0]. The semiconductor has r²SCAN's own lattice, and the contact is strained to fit it, by +2.4% both along that direction and across it. That leaves it under a mean tension of 3.8 GPa, which a relaxed film lacks. That stress lowers a dopant's energy inside the contact by about 0.12 eV for each 5 Å³ that it adds, and does the opposite for one that shrinks the crystal. The Si ends in a plane of 4 Si, with 2 bonds between those atoms. The next plane has 2 Co, and the one over it 8 Si. The bonds from the semiconductor to the contact, up to 1.2 times the sum of the covalent radii, are 6 Si–Co of 2.31 to 2.32 Å and 4 Si–Si of 2.37 to 2.48 Å. The slab has 30 Å of the semiconductor under 14 Å of the contact. The contact's far face is held on the strained crystal's sites, and is bare. Hydrogen closes every bond of the semiconductor's far face. The learned potential PET-MAD searched over where each crystal ends and how the two lie, with single atoms of Co and Si added or removed, and r²SCAN relaxed 10 of its lowest structures. The lowest of those was taken. Short anneals with that potential then found no lower arrangement of the same atoms. The search may have missed a lower structure, and kept only abrupt ones, so any mixing or further reaction of the two crystals is left out. The structure wasn't compared with a measured one.", "definitions": "The segregation energy is that of the cell with As on the lowest site found at the interface, less that with it on the lowest found in one side's interior, both in place of Si. It is negative where the dopant prefers the interface, which reaches from about 3.8 Å under the boundary to 3.8 Å over it. The boundary is the height at which Si, below, meets CoSi₂. The energies in sites count from that lowest site at the interface. Every cell is neutral and has one dopant, so in an interior too the dopants form a sheet. Its carriers can pass to the other side, 1 to 2 nm away, so that reference isn't a bulk crystal's at a set Fermi level. The shift is the doped cell's barrier for electrons less the clean cell's, from the electrostatic potential at the deep atoms of each side, so that it includes any band bending in the first 1 to 2 nm. The barrier for holes changes by as much the other way. A barrier lies between the Fermi level and a band edge of bulk Si, and is negative where the Fermi level is in that band. As was also tried in place of Co or as an interstitial, with DFT only where the potential put that near the lowest. Sites that replace different atoms are compared at the chemical potentials that the crystals Si and CoSi₂ set.", "warnings": ["In r²SCAN the fit leaves CoSi₂ under a mean tension of 3.8 GPa, which can move a misfitting dopant's energy there by tenths of an eV from a relaxed film's.", "Some of these results are doubtful; see the notes after them."], "dopant_density_in_1e14_per_cm2": 1.69, "segregation_energy_eV": {"from the interior of Si": {"r2SCAN": -0.71, "HSE06": -0.78}, "from the interior of CoSi₂": {"r2SCAN": -0.96, "HSE06": -0.78}}, "electron_barrier_shift_eV": {"r2SCAN": -0.24, "HSE06": -0.31}, "lowest_site_at_the_interface": {"relaxed_in": "r2SCAN", "place": "the first atomic layer of Si", "sort": "in place of Si", "height_over_the_boundary_A": -0.6, "neighbours": "4 Si at 2.40 to 2.48 Å", "replaces_atom": 82}, "partition_energy_eV": {"inside CoSi₂ less inside Si": {"r2SCAN": 0.26, "HSE06": 0.0}}, "barriers_eV": {"r2SCAN": {"clean": {"for electrons": 0.59, "for holes": 0.19}, "doped": {"for electrons": 0.35, "for holes": 0.43}}, "HSE06": {"clean": {"for electrons": 0.81, "for holes": 0.35}, "doped": {"for electrons": 0.5, "for holes": 0.66}}}, "at_a_lower_density_in_r2SCAN": {"dopant_density_in_1e14_per_cm2": 0.84, "segregation_energy_eV": {"from the interior of Si": -0.68, "from the interior of CoSi₂": -0.97}, "electron_barrier_shift_eV": -0.12, "neighbours_at_the_interface": "4 Si at 2.40 to 2.49 Å"}, "sites": [{"relaxed_in": "r2SCAN", "place": "the interior of Si", "sort": "in place of Si", "height_over_the_boundary_A": -14.1, "neighbours": "4 Si at 2.44 Å", "replaces_atom": 45, "counts_as_the_interface": false, "energy_eV": {"r2SCAN": 0.71, "HSE06": 0.78}, "raises_the_upper_ends_levels_against_the_lowers_by_eV": {"r2SCAN": 0.65}}, {"relaxed_in": "r2SCAN", "place": "the seventh atomic layer of Si", "sort": "in place of Si", "height_over_the_boundary_A": -8.6, "neighbours": "4 Si at 2.43 Å", "replaces_atom": 49, "counts_as_the_interface": false, "energy_eV": {"r2SCAN": 0.6}, "raises_the_upper_ends_levels_against_the_lowers_by_eV": {"r2SCAN": 0.62}}, {"relaxed_in": "r2SCAN", "place": "the third atomic layer of Si", "sort": "in place of Si", "height_over_the_boundary_A": -3.2, "neighbours": "4 Si at 2.40 to 2.46 Å", "replaces_atom": 80, "counts_as_the_interface": true, "energy_eV": {"r2SCAN": 0.19, "HSE06": 0.16}, "electron_barrier_shift_eV": {"r2SCAN": -0.57, "HSE06": -0.72}}, {"relaxed_in": "r2SCAN", "place": "the second atomic layer of Si", "sort": "in place of Si", "height_over_the_boundary_A": -1.8, "neighbours": "4 Si at 2.41 to 2.43 Å", "replaces_atom": 87, "counts_as_the_interface": true, "energy_eV": {"r2SCAN": 0.06, "HSE06": 0.03}, "electron_barrier_shift_eV": {"r2SCAN": -0.41, "HSE06": -0.5}}, {"relaxed_in": "r2SCAN", "place": "the first atomic layer of Si", "sort": "in place of Si", "height_over_the_boundary_A": -0.6, "neighbours": "4 Si at 2.40 to 2.48 Å", "replaces_atom": 82, "counts_as_the_interface": true, "energy_eV": {"r2SCAN": 0.0, "HSE06": 0.0}, "electron_barrier_shift_eV": {"r2SCAN": -0.24, "HSE06": -0.31}}, {"relaxed_in": "r2SCAN", "place": "the interface", "sort": "in place of Si", "height_over_the_boundary_A": -0.6, "neighbours": "4 Si at 2.41 to 2.55 Å", "replaces_atom": 82, "moved_off_that_site_A": 1.4, "largest_move_of_another_atom_A": 1.4, "counts_as_the_interface": true, "energy_eV": {"r2SCAN": 0.24}, "electron_barrier_shift_eV": {"r2SCAN": -0.19}}, {"relaxed_in": "r2SCAN", "place": "the interior of CoSi₂", "sort": "in place of Si", "height_over_the_boundary_A": 9.6, "neighbours": "4 Co at 2.33 Å", "replaces_atom": 148, "counts_as_the_interface": false, "energy_eV": {"r2SCAN": 0.96, "HSE06": 0.78}}], "change_in_an_electrons_potential_energy": {"about": "In r²SCAN, with the dopant on that lowest site: the median over the other atoms in slices of 4 Å, against the deep atoms of Si.", "height_over_the_boundary_A": [-30, -26, -22, -18, -14, -10, -6, -2, 2, 6, 10, 13], "eV": [0.0, 0.0, 0.0, 0.0, 0.0, 0.0, -0.01, 0.01, 0.21, 0.24, 0.24, 0.24]}, "structures": {"about": "Cartesian positions in Å, both relaxed in r²SCAN. The doped one has the lowest site at the interface, and began from PET-MAD's relaxed structure. Atoms count from 1.", "cell": [[7.6993, 0.0, 0.0], [0.0, 7.6993, 0.0], [0.0, 0.0, 59.4562]], "boundary_z": 38.17, "held_atoms": [1, 2, 9, 10, 17, 18, 25, 26, 33, 34, 35, 36, 37, 38, 39, 40, 144, 145, 146, 152, 153, 154, 160, 161, 162, 168, 169, 170], "clean": ["Si 3.557 3.856 7.873", "Si 3.905 5.781 9.158", "Si 5.825 1.931 10.518", "Si 5.788 3.856 11.878", "Si 0.014 0.006 13.238", "Si 0.016 1.931 14.600", "Si 1.941 5.781 15.961", "Si 1.941 0.007 17.323", "Si 3.557 0.006 7.874", "Si 3.905 1.931 9.159", "Si 5.825 5.781 10.518", "Si 5.788 0.006 11.878", "Si 0.014 3.856 13.239", "Si 0.016 5.781 14.600", "Si 1.941 1.931 15.961", "Si 1.941 3.856 17.321", "Si 7.406 3.856 7.874", "Si 0.055 5.781 9.159", "Si 1.976 1.931 10.518", "Si 1.939 3.856 11.878", "Si 3.863 0.007 13.238", "Si 3.866 1.931 14.600", "Si 5.791 5.781 15.961", "Si 5.790 0.007 17.323", "Si 7.406 0.007 7.874", "Si 0.055 1.931 9.159", "Si 1.976 5.781 10.518", "Si 1.939 0.006 11.878", "Si 3.863 3.856 13.239", "Si 3.866 5.781 14.600", "Si 5.791 1.931 15.961", "Si 5.790 3.856 17.321", "H 2.083 3.855 7.671", "H 4.123 3.855 6.500", "H 2.083 0.006 7.673", "H 4.122 0.007 6.500", "H 0.273 3.855 6.500", "H 5.933 3.857 7.672", "H 5.933 0.007 7.671", "H 0.273 0.007 6.500", "Si 3.866 3.856 18.682", "Si 3.866 5.780 20.045", "Si 5.790 1.933 21.406", "Si 5.790 3.856 22.771", "Si 0.016 0.007 24.124", "Si 0.016 1.927 25.491", "Si 1.940 5.788 26.851", "Si 1.940 0.006 28.226", "Si 3.865 3.859 29.555", "Si 3.866 0.007 18.684", "Si 3.866 1.933 20.045", "Si 5.790 5.780 21.406", "Si 5.790 0.007 22.764", "Si 0.016 3.856 24.133", "Si 0.016 5.786 25.489", "Si 1.940 1.925 26.853", "Si 1.940 3.858 28.199", "Si 3.865 0.006 29.593", "Si 0.016 3.856 18.682", "Si 0.016 5.780 20.045", "Si 1.941 1.933 21.406", "Si 1.941 3.856 22.771", "Si 3.865 0.007 24.124", "Si 3.865 1.927 25.491", "Si 5.790 5.788 26.851", "Si 5.790 0.006 28.226", "Si 0.016 3.859 29.555", "Si 0.016 0.007 18.684", "Si 0.016 1.933 20.045", "Si 1.941 5.780 21.406", "Si 1.941 0.007 22.764", "Si 3.865 3.856 24.133", "Si 3.865 5.786 25.490", "Si 5.790 1.925 26.853", "Si 5.790 3.858 28.199", "Si 0.016 0.006 29.593", "Si 3.865 5.761 30.938", "Si 5.790 1.959 32.291", "Si 5.790 3.851 33.711", "Si 0.015 0.000 34.945", "Si 0.015 1.873 36.401", "Si 1.940 6.361 37.618", "Si 3.865 1.953 30.931", "Si 5.790 5.756 32.300", "Si 5.790 0.013 33.601", "Si 0.015 3.849 35.095", "Si 0.015 5.826 36.381", "Si 1.940 1.075 37.645", "Si 0.016 5.761 30.938", "Si 1.940 1.958 32.291", "Si 1.940 3.851 33.711", "Si 3.865 0.000 34.945", "Si 3.865 1.873 36.401", "Si 5.790 6.361 37.619", "Si 0.016 1.953 30.932", "Si 1.940 5.756 32.300", "Si 1.940 0.013 33.601", "Si 3.865 3.849 35.095", "Si 3.865 5.827 36.380", "Si 5.790 1.075 37.645", "Si 5.792 5.860 39.940", "Si 3.865 7.671 40.126", "Co 1.940 3.902 41.132", "Si 3.865 3.863 42.520", "Si 1.940 5.732 42.592", "Co 0.015 1.969 43.853", "Co 3.865 1.752 38.726", "Si 5.790 1.854 39.991", "Si 3.865 3.625 39.972", "Co 1.940 7.674 41.364", "Si 3.865 0.022 42.622", "Si 1.940 1.966 42.557", "Co 0.015 5.757 43.863", "Si 1.939 5.860 39.940", "Si 0.015 7.670 40.125", "Co 5.790 3.902 41.132", "Si 0.015 3.862 42.520", "Si 5.789 5.732 42.592", "Co 3.865 1.969 43.853", "Co 0.015 1.753 38.726", "Si 1.940 1.854 39.990", "Si 0.015 3.625 39.971", "Co 5.790 7.674 41.364", "Si 0.015 0.023 42.622", "Si 5.790 1.966 42.557", "Co 3.865 5.757 43.863", "Si 1.940 1.945 45.166", "Si 0.015 3.859 45.186", "Co 5.790 0.016 46.464", "Si 1.940 5.786 45.166", "Si 0.015 0.015 45.166", "Co 5.790 3.866 46.477", "Si 5.790 1.945 45.166", "Si 3.865 3.859 45.186", "Co 1.940 0.016 46.464", "Si 5.790 5.786 45.166", "Si 3.865 0.015 45.166", "Co 1.940 3.866 46.477", "Si 0.015 0.023 47.770", "Si 5.790 1.938 47.780", "Co 3.865 5.795 49.073", "Si 5.789 5.793 50.374", "Si 3.865 0.018 50.376", "Co 1.940 3.868 51.663", "Si 3.865 3.868 52.956", "Si 1.940 5.793 52.956", "Si 0.015 3.866 47.774", "Si 5.790 5.790 47.776", "Co 3.865 1.942 49.078", "Si 5.789 1.942 50.372", "Si 3.865 3.868 50.377", "Co 1.940 0.018 51.663", "Si 3.865 0.019 52.956", "Si 1.940 1.943 52.956", "Si 3.865 0.023 47.770", "Si 1.940 1.938 47.780", "Co 0.015 5.795 49.073", "Si 1.940 5.793 50.374", "Si 0.015 0.018 50.376", "Co 5.789 3.868 51.663", "Si 0.015 3.868 52.956", "Si 5.790 5.793 52.956", "Si 3.865 3.866 47.774", "Si 1.940 5.790 47.775", "Co 0.015 1.942 49.078", "Si 1.940 1.942 50.372", "Si 0.015 3.868 50.377", "Co 5.789 0.018 51.663", "Si 0.015 0.019 52.956", "Si 5.790 1.943 52.956"], "doped": ["Si 3.557 3.856 7.837", "Si 3.905 5.781 9.122", "Si 5.825 1.932 10.483", "Si 5.788 3.857 11.844", "Si 0.014 0.008 13.205", "Si 0.016 1.933 14.566", "Si 1.941 5.784 15.929", "Si 1.941 0.009 17.291", "Si 3.557 0.006 7.838", "Si 3.905 1.931 9.123", "Si 5.825 5.781 10.483", "Si 5.788 0.007 11.844", "Si 0.014 3.858 13.205", "Si 0.016 5.783 14.567", "Si 1.941 1.933 15.929", "Si 1.941 3.859 17.290", "Si 7.406 3.856 7.838", "Si 0.055 5.781 9.123", "Si 1.976 1.932 10.483", "Si 1.939 3.857 11.843", "Si 3.863 0.008 13.205", "Si 3.866 1.933 14.567", "Si 5.791 5.784 15.928", "Si 5.790 0.009 17.291", "Si 7.406 0.007 7.838", "Si 0.055 1.931 9.123", "Si 1.976 5.782 10.483", "Si 1.939 0.007 11.843", "Si 3.863 3.858 13.205", "Si 3.866 5.783 14.567", "Si 5.791 1.933 15.928", "Si 5.790 3.859 17.290", "H 2.083 3.855 7.635", "H 4.123 3.855 6.464", "H 2.083 0.006 7.637", "H 4.122 0.007 6.464", "H 0.273 3.855 6.464", "H 5.933 3.857 7.636", "H 5.933 0.007 7.635", "H 0.273 0.007 6.465", "Si 3.866 3.859 18.652", "Si 3.866 5.783 20.015", "Si 5.791 1.937 21.377", "Si 5.791 3.860 22.742", "Si 0.016 0.011 24.096", "Si 0.017 1.931 25.464", "Si 1.941 5.793 26.825", "Si 1.941 0.011 28.202", "Si 3.867 3.864 29.530", "Si 3.866 0.009 18.653", "Si 3.866 1.936 20.014", "Si 5.791 5.783 21.377", "Si 5.791 0.011 22.736", "Si 0.017 3.860 24.105", "Si 0.017 5.790 25.462", "Si 1.941 1.930 26.826", "Si 1.942 3.863 28.173", "Si 3.868 0.010 29.568", "Si 0.016 3.859 18.651", "Si 0.016 5.783 20.015", "Si 1.941 1.937 21.376", "Si 1.941 3.860 22.742", "Si 3.866 0.011 24.096", "Si 3.866 1.931 25.464", "Si 5.791 5.792 26.823", "Si 5.791 0.010 28.199", "Si 0.016 3.864 29.529", "Si 0.016 0.009 18.653", "Si 0.016 1.936 20.014", "Si 1.941 5.783 21.377", "Si 1.941 0.011 22.735", "Si 3.865 3.860 24.105", "Si 3.866 5.790 25.462", "Si 5.791 1.930 26.825", "Si 5.791 3.863 28.173", "Si 0.015 0.011 29.568", "Si 3.867 5.766 30.914", "Si 5.791 1.966 32.270", "Si 5.791 3.859 33.696", "Si 0.017 0.025 34.920", "Si 0.006 1.869 36.409", "As 1.941 6.347 37.588", "Si 3.868 1.958 30.907", "Si 5.791 5.761 32.279", "Si 5.791 0.018 33.578", "Si 0.026 3.830 35.076", "Si -0.031 5.833 36.320", "Si 1.939 1.132 37.654", "Si 0.016 5.767 30.914", "Si 1.941 1.961 32.264", "Si 1.941 3.854 33.682", "Si 3.865 0.026 34.919", "Si 3.875 1.868 36.409", "Si 5.791 6.364 37.640", "Si 0.015 1.959 30.906", "Si 1.941 5.761 32.276", "Si 1.941 0.018 33.577", "Si 3.857 3.830 35.076", "Si 3.913 5.835 36.320", "Si 5.790 1.069 37.658", "Si 5.788 5.845 39.947", "Si 3.871 7.667 40.110", "Co 1.938 3.914 41.132", "Si 3.861 3.866 42.520", "Si 1.940 5.743 42.609", "Co 0.015 1.964 43.845", "Co 3.860 1.756 38.718", "Si 5.788 1.864 39.997", "Si 3.868 3.645 39.958", "Co 1.939 7.673 41.342", "Si 3.862 0.017 42.616", "Si 1.938 1.966 42.558", "Co 0.013 5.758 43.869", "Si 1.924 5.856 39.986", "Si 0.006 7.665 40.108", "Co 5.787 3.899 41.145", "Si 0.014 3.864 42.519", "Si 5.789 5.736 42.600", "Co 3.861 1.965 43.845", "Co 0.017 1.757 38.719", "Si 1.938 1.872 40.002", "Si 0.008 3.648 39.956", "Co 5.788 7.670 41.352", "Si 0.015 0.016 42.616", "Si 5.788 1.961 42.559", "Co 3.866 5.759 43.869", "Si 1.938 1.944 45.166", "Si 0.014 3.854 45.181", "Co 5.789 0.015 46.465", "Si 1.939 5.784 45.170", "Si 0.014 0.017 45.164", "Co 5.789 3.861 46.479", "Si 5.788 1.943 45.165", "Si 3.864 3.855 45.182", "Co 1.939 0.016 46.462", "Si 5.789 5.783 45.170", "Si 3.865 0.018 45.164", "Co 1.939 3.863 46.477", "Si 0.016 0.023 47.771", "Si 5.789 1.934 47.780", "Co 3.864 5.795 49.071", "Si 5.789 5.793 50.373", "Si 3.864 0.018 50.377", "Co 1.940 3.868 51.663", "Si 3.865 3.868 52.956", "Si 1.940 5.793 52.956", "Si 0.015 3.864 47.775", "Si 5.789 5.789 47.775", "Co 3.865 1.941 49.078", "Si 5.789 1.943 50.371", "Si 3.864 3.866 50.378", "Co 1.940 0.018 51.663", "Si 3.865 0.019 52.956", "Si 1.940 1.943 52.956", "Si 3.863 0.023 47.771", "Si 1.939 1.935 47.780", "Co 0.015 5.795 49.071", "Si 1.940 5.793 50.374", "Si 0.015 0.018 50.378", "Co 5.789 3.868 51.663", "Si 0.015 3.868 52.956", "Si 5.790 5.793 52.956", "Si 3.863 3.865 47.774", "Si 1.939 5.790 47.776", "Co 0.014 1.941 49.078", "Si 1.940 1.943 50.371", "Si 0.015 3.866 50.378", "Co 5.789 0.018 51.663", "Si 0.015 0.019 52.956", "Si 5.790 1.943 52.956"]}, "notes_on_the_results": {"warnings": ["In r²SCAN a site in the second atomic layer of Si is only 0.06 eV over the interface's lowest and gives a shift of −0.41 eV, so the shift hangs on which is taken.", "On some of the other sites r²SCAN's Fermi level reaches a band edge, which limits their shifts.", "In r²SCAN a site about halfway to the interior of Si differs from the like site there by −0.11 eV, so that reference depends on its depth or its neighbours."]}, "run_times": ["r²SCAN relaxation in our DFT code, 30 runs (170 to 340 atoms): 165 to 818 s each on 16 vCPUs (AMD EPYC).", "search of the dopant's sites with the learned potential PET-MAD (170 atoms): 547 s on 16 vCPUs (Intel Xeon).", "r²SCAN single point in our DFT code, 29 runs (2 to 340 atoms): 3 to 794 s each on 16 vCPUs (AMD EPYC).", "HSE06 single point in our DFT code, 7 runs (170 atoms): 322 to 474 s each on 32 vCPUs (AMD EPYC).", "run in our DFT code that needed a larger machine, 5 runs (170 atoms): 330 to 514 s each on 32 vCPUs (AMD EPYC).", "HSE06 single point in our DFT code, 5 runs (170 atoms): 333 to 1,117 s each on 60 vCPUs (AMD EPYC, Intel Xeon).", "r²SCAN band edges of a bulk crystal in our DFT code, 2 runs (2 atoms): 5 s each on 16 vCPUs (AMD EPYC).", "HSE06 band edges of a bulk crystal in our DFT code (2 atoms): 7 s on 16 vCPUs (AMD EPYC)."]}